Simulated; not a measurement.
{"formula": "MgCd2Se2S", "space_group": "Cmc2_1", "property": "point defect", "of": {"defect": "Se vacancy"}, "method": {"name": "r²SCAN+rVV10 supercell at one k-point, searched from several starting structures in PBEsol, corrected for its size, and set against HSE06's band edges", "program": "VASP 6.6.1, with our DFT code for the band edges and the permittivity, and pydefect 0.10.1 for the correction", "known_error": "Seven anion vacancies' levels were 0.6 eV from measured ones on average; formation energies were 0.5 eV off for Schottky and Frenkel pairs, nearly all in halides, and a like calculation of neutral oxygen vacancies was 0.8 eV off."}, "notes": ["Charges from +2 to −2 were calculated, in a supercell of 48 atoms whose images lie 10.0 Å apart. There, at one mean-value k-point, away from Γ, VASP relaxed 14 defect structures with PBEsol, and then, with r²SCAN+rVV10, the best at each charge that the defect held. A relaxation stops, often at its first step in the second functional, once it is predicted to gain under 4 meV more in the first or 8 meV in the second, and that gain is counted. One that runs out of steps may have up to 50 meV left. The size correction (after Kumagai and Oba) uses a static permittivity of 8.1 to 8.7 by axis.", "The remaining notes are on the crystal's structure and ground state.", "The gap in r²SCAN+rVV10 is typically 20 to 30% too narrow, by our tests."], "caution": "Some of these results are doubtful; see the notes after them.", "structure": {"cell": {"a": 12.679, "b": 7.286, "c": 6.844}, "sites": [["Mg", "4a", 0, 0.153, 0], ["Cd", "8b", 0.1608, 0.3266, 0.4818], ["Se", "8b", 0.1607, 0.327, 0.869], ["S", "4a", 0, 0.1538, 0.3571]], "relaxed_in": "r²SCAN+rVV10", "starting_structure": "a calculated one from the Alexandria database"}, "values": {"host_band_gap_eV": 2.46, "stable_charges": [2, 0], "transition_levels": [{"charges": "+2/0", "above_valence_band_eV": 1.19, "below_conduction_band_eV": 1.28}], "formation_energy_with_fermi_level_at_valence_band_top_eV": {"+2": -0.77, "0": 1.6, "-1": 4.41, "-2": 7.3}, "formation_energy_with_fermi_level_in_mid_gap_eV": 1.6, "growth_for_these_energies": {"favours_the_defect": "most", "chemical_potentials_from_elements_at_0_K_eV": {"Se": -1.45}, "in_equilibrium_with": ["the phases into which the crystal would decompose, in its place", "elemental Cd", "solid CdSe from the Materials Project"]}, "opposite_growth": {"chemical_potentials_from_elements_at_0_K_eV": {"Se": 0.0}, "in_equilibrium_with": ["the phases into which the crystal would decompose, in its place", "elemental Se"], "adds_to_formation_energy_eV": 1.45}}, "ground_state": {"method": "r²SCAN+rVV10", "program": "our DFT code", "energy_above_hull_meV_per_atom": 42, "magnetic_order": "none"}, "notes_on_the_results": {"notes": ["Aligned by the mean electrostatic potential, HSE06's valence-band top lies 0.32 eV below r²SCAN+rVV10's, and its conduction-band bottom 0.19 eV above r²SCAN+rVV10's, whose gap is 1.95 eV with the supercell's settings. Unless it is said below, a deep level stays put while those edges move, so its depth changes by that edge's shift.", "The level (+2/0) takes more than one electron at once (negative U), and there the charge +1 lies 0.33 eV higher with its electron self-trapped (and its self-interaction taken out). No negative state was found to be stable in the gap (though the crossing (0/−1) lies only 0.35 eV inside the conduction band).", "At a charge of +2, its nearest Mg (at first 2.56 Å away) moves about 0.6 Å outwards, and its 3 nearest Cd (at first 2.64 Å away) move about 0.65 Å outwards. At a charge of 0, its nearest Mg (at first 2.56 Å away) moves about 0.5 Å outwards, and its 3 nearest Cd (at first 2.64 Å away) move about 0.6 Å inwards.", "At a charge of −2 it or the atoms near it can rearrange, but the best such structure that was found misses being stable by 0.77 eV where it comes nearest: one Cd atom nearby moves 1.2 Å towards the site, and then has 1 S at 2.79 Å, 1 Mg at 2.83 Å and 2 Se at 2.84 to 3.38 Å, while 2 other Cd atoms move 0.6 to 0.9 Å towards the site.", "These energies put the crystal 42 meV per atom above its competing phases of other formulas, so it is taken as level with them, which narrows the chemical potentials' range or fixes them.", "The following capture's numbers are only for information, and aren't settled, since one of its two states is never stable. At a charge of +1 the defect can capture a hole from the valence-band top, which frees 1.51 eV. The atoms then move, by 12.0 amu^½ Å in mass-weighted distance, and give 1.10 eV to phonons, so the emission peaks at 0.42 eV. Of that relaxation, 0.15 eV is the correction for the cell's size, mostly for the ions' polarisation beyond it. The motion and its forces are only those within the cell. By the forces that set off that motion, the phonons' mean energy is 13 meV, and so the Huang–Rhys factor is 82. That makes the band 0.29 eV wide at half its height in the cold, and 0.57 eV at 300 K. The two states' parabolas cross 0.04 eV up, which is the classical barrier to capture without light. Any error in HSE06's gap passes into these energies. This capture is at the level (+2/+1), 1.51 eV above the valence-band top and 0.95 eV below the conduction-band bottom. That isn't among the levels above, since the state at a charge of +1 misses being stable by 0.33 eV where it comes nearest. In that state the electron traps itself. 38% of its orbital is on one Cd, with 21% in all on two Se and 7% on one S nearby. The Cd's bond to S, of 2.46 Å, lengthens by 0.17 Å, and its 2 bonds to Se, of 2.55 to 2.58 Å, lengthen by between 0.14 and 0.17 Å. The Cd moves 0.98 Å relative to those neighbours.", "With the Fermi level at the valence-band top, the formation energy is 0.74 eV at a charge of +1. By these runs that charge is never stable.", "With the Fermi level less than 0.39 eV above the valence-band top its energy is below zero, so it would form until it had pushed the Fermi level back.", "Only the nearest neighbours are listed, so longer bonds may be left out. HSE06 often makes so wide a gap too narrow, by a few tenths of an eV or, in the widest, by over 2 eV, so levels may lie further from one edge or both than is given, and one just inside the true gap may be missed. The edges' error also passes into the formation energies of charged states, and of those with a shallow or localised carrier."]}, "run_times": {"this_property": ["Our DFT code, r²SCAN single point, 2 runs (12 atoms): 14 s (36 k-points) and 30 s (120 k-points) on 4 vCPUs (AMD EPYC).", "Our DFT code, r²SCAN single point with band energies, 2 runs (12 atoms, 36 k-points): 13 s (bands at 4 k-points) and 38 s (bands at 55 k-points) on 4 vCPUs (AMD EPYC).", "Our DFT code, HSE06 single point with band energies (12 atoms, 36 k-points, bands at 1 k-point): 86 s on 16 vCPUs (AMD EPYC).", "Our DFT code, r²SCAN single point with band energies (12 atoms, 64 k-points, bands at 4 k-points): 12 s on 4 vCPUs (AMD EPYC 9R45).", "Our DFT code, r²SCAN DFPT Γ-point phonons, permittivity and Born charges with their ground state (12 atoms, 60 k-points, 5×5×5 k-mesh for the density and further k-points of its own for the field's response): 7.2 min on 4 vCPUs (Intel Xeon 6975P-C).", "pydefect, finite-size charge corrections, 20 runs: 2 to 5 s each on 4 vCPUs (AMD EPYC), summing to 59 s.", "Its runs, timed or not, include those on the perfect crystal, and any on an element, but not those behind its hull of competing phases."]}}